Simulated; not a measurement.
{"formula": "Cs2HfCl5F", "space_group": "I4mm", "property": "spin–orbit splittings at the band edges", "method": {"name": "r²SCAN with spin–orbit coupling", "program": "dft", "known_error": "In our tests on 11 semiconductors with no atom heavier than tellurium, r²SCAN's split-off energies were typically 5% under the measured ones (in Carrier and Wei, arXiv:cond-mat/0403409), while its gaps are usually too narrow, and its spin splittings have had only one test against measurement (Sakano et al., arXiv:1205.3005)."}, "notes": ["The bands, and so the gap, were made self-consistent with spin–orbit coupling, with no atom moved.", "Coordinates of k are in the reciprocal axes of the conventional cell.", "The remaining notes are on the crystal's structure and ground state.", "The gap of a halide in r²SCAN+rVV10 is typically 25 to 35% too narrow, by our tests."], "structure": {"cell": {"a": 7.202, "c": 10.251}, "sites": [["Cs", "4b", 0, 0.5, 0], ["Hf", "2a", 0, 0, 0.2471], ["Cl", "2a", 0, 0, 0.4895], ["Cl", "8c", 0.2415, 0.2415, 0.2489], ["F", "2a", 0, 0, 0.0572]], "relaxed_in": "r²SCAN+rVV10", "starting_structure": "a calculated one from the Alexandria database"}, "values": {"r²SCAN_gap_without_the_coupling_eV": 4.62, "r²SCAN_gap_with_the_coupling_eV": 4.6, "valence_top_at": "Γ", "conduction_bottom_at": "zone-boundary point k = (0, 0, 1)", "valence_split_off_energy_eV": 0.076, "valence_spin_splitting_meV": 0, "valence_spin_splitting_coefficient_α_eV_Å": "under 0.05", "conduction_spin_splitting_meV": 0, "conduction_spin_splitting_coefficient_α_eV_Å": "under 0.05"}, "ground_state": {"method": "r²SCAN+rVV10", "program": "dft", "energy_above_hull_meV_per_atom": 20, "magnetic_order": "none"}, "notes_on_the_results": {"notes": ["Without the coupling, the valence edge at Γ has three levels within 30 meV. With it, the second pair of levels there lies 4.6 meV lower than the first, and the third 81 meV lower. That fits one threefold level which the crystal field has split, with a split-off energy of 76 meV, though the levels' orbitals weren't examined.", "Without the coupling, the conduction edge isn't a threefold level that lies clear of the other bands, so it gets no split-off energy.", "Spins at the valence edge: the band's two branches lie within 1 meV of each other. Near Γ they have no splitting that is linear in k, or one with a coefficient under 0.05 eV Å. The fit gives about 0.008, which is too small to be resolved here.", "Spins at the conduction edge: the band's two branches lie within 1 meV of each other. Near the zone-boundary point k = (0, 0, 1) they have no splitting that is linear in k, or one with a coefficient under 0.05 eV Å."]}, "run_times": {"this_property": ["r²SCAN single point, 2 runs (9 atoms): 8 s (75 k-points) and 11 s (5×5×5 k-mesh) on 4 vCPUs (AMD EPYC).", "r²SCAN single point with band energies, 2 runs (9 atoms, 75 k-points): 10 s (bands at 13 k-points) and 13 s (bands at 43 k-points) on 4 vCPUs (AMD EPYC).", "r²SCAN+SOC single point with band energies (9 atoms, 75 k-points, with a search for the band edges over many further k-points): 52 s on 16 vCPUs (Intel Xeon).", "Together these used 17 vCPU-minutes."]}}